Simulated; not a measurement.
{"formula": "Na2PO2N", "space_group": "Cmc2_1", "property": "spin–orbit splittings at the band edges", "method": {"name": "r²SCAN with spin–orbit coupling", "program": "dft", "known_error": "In our tests on 11 semiconductors with no atom heavier than tellurium, r²SCAN's split-off energies were typically 5% under the measured ones (in Carrier and Wei, arXiv:cond-mat/0403409), while its gaps are usually too narrow, and its spin splittings have had only one test against measurement (Sakano et al., arXiv:1205.3005)."}, "notes": ["The bands, and so the gap, were made self-consistent with spin–orbit coupling, with no atom moved.", "Coordinates of k are in the reciprocal axes of the conventional cell.", "The remaining notes are on the crystal's structure and ground state.", "The gap in r²SCAN is typically 20 to 30% too narrow, by our tests."], "values": {"r²SCAN_gap_without_the_coupling_eV": 4.29, "r²SCAN_gap_with_the_coupling_eV": 4.29, "valence_top_at": "near k = (0, 0.5, 0)", "conduction_bottom_at": "Γ", "valence_spin_splitting_meV": 1, "conduction_spin_splitting_meV": 0, "conduction_spin_splitting_coefficient_α_eV_Å": "under 0.05"}, "structure": {"cell": {"a": 10.107, "b": 6.087, "c": 4.863}, "sites": [["Na", "8b", 0.162, 0.1577, 0], ["P", "4a", 0, 0.3581, 0.4662], ["O", "8b", 0.1246, 0.2149, 0.525], ["N", "4a", 0, 0.4146, 0.1386]], "relaxed_in": "r²SCAN", "starting_structure": "a calculated one, made by putting other elements into a structure from the Materials Project or the Crystallography Open Database and relaxing it with the learned potential PET-OMat"}, "ground_state": {"method": "r²SCAN", "program": "dft", "energy_above_hull_meV_per_atom": 0, "magnetic_order": "none"}, "notes_on_the_results": {"notes": ["Without the coupling, neither edge is a threefold level that lies clear of the other bands, so no split-off energy is given.", "Spins at the valence edge: the band's two branches lie within 1 meV of each other. The edge is a valley away from the k-points at which time reversal makes them meet, so it has no linear coefficient.", "Spins at the conduction edge: the band's two branches lie within 1 meV of each other. Near Γ they have no splitting that is linear in k, or one with a coefficient under 0.05 eV Å."]}, "run_times": {"this_property": ["r²SCAN+SOC single point with band energies (12 atoms, 72 k-points, with a search for the band edges over many further k-points): 15 s on 16 vCPUs (Intel Xeon)."]}}